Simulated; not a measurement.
{"material": "NiAl(110) on Zr-ended Zr₂SnC(0001) (211 MAX structure)", "family": "metal films on conducting carbides and nitrides", "design": {"metal": "NiAl(110)", "substrate": "Zr2SnC(0001):Zr"}, "interface": "NiAl(110) on Zr-ended Zr₂SnC(0001) (211 MAX structure)", "metal_structure": "caesium chloride", "model": "A clean film on a clean face, at 0 K. It is strained to a common cell with at least six of its atoms to a layer, and never to a smaller one or a multiple of that, even where the two lattices match, so it usually meets the face at many different sites. The work of adhesion is the work to part them, or twice the metal's surface energy if that is less. The contact angle follows from it by the Young–Dupré equation.", "method": "r²SCAN+rVV10 with PAW at 450 eV, in the DFT code. The learned potential PET-MAD searched for the face's reconstruction and the film's placing, and DFT relaxed the lowest that it found, with the ceramic's lower half held and the film's outer layers rigid. There is no dipole correction. Each material's crystal and surface energy, and an insulator's band edges, were calculated once beforehand, and aren't among this design's timed runs.", "check_against_measurements": {"summary": "The work of adhesion was compared with published wetting, mostly read at second hand (Samsonov 1980, Xiao 1996, Nicholas 1998, Frage 2002, and others). Nearly all is of liquid drops, whose works were divided by 0.78, the median ratio of the liquids' measured tensions to the calculated surface energies. Only six pairs on these crystals were scored, too few for a verdict. Changes between Ag, Cu, Co and Ni on TiN were 0.89 J/m² off, against 1.68 for predicting none. The one change of substrate was 2.7 J/m² off, against a single doubtful angle for Co on ZrN, so the least change is supported only for a change of metal. On TiN and TiC, Ag, Cu, Co and Sn came out 0.5 to 1.2 J/m² too high. Pairs that reacted in the laboratory or were disputed were left out, though some are allowed here, such as Co on TiC. The angle was not scored, and the height is unchecked. Those six are all on the rock salt structure. Two that were found later, Cu on Mo₂C and Ag on Ti₂SnC, were missed by 0.1 and 0.2 J/m². The second was calculated to wet fully, so its value is just twice silver's surface energy. The other structures are unchecked, as are films of Sb, Bi and compounds.", "properties": {"work of adhesion": {"bar": "missed, with an error in a change of 1.30 J/m² where at most 0.45 was allowed, on 4 independent changes where 8 were needed", "least_change_taken_as_resolved": "1.5 J/m²"}}}, "warnings": ["This face's ending names its highest atoms, or an ionic crystal's highest cation, which needn't make up its whole outer plane.", "The film is perfectly ordered, and none of its elements is let gather at a face. Its contact angle is only formal."], "work_of_adhesion_J_per_m2": 3.81, "work_to_part_J_per_m2": 3.81, "work_to_part_before_sides_relax_J_per_m2": 3.96, "work_to_part_by_PET_MAD_J_per_m2": 3.36, "given_back_as_sides_relax_J_per_m2": {"film": 0.14, "ceramic": 0.02}, "contact_angle_degrees": 25, "metal_surface_energy_J_per_m2": 2.0, "ceramic_surface_energy_mean_of_both_faces_J_per_m2": 2.14, "first_layer_above_highest_ceramic_atom_angstrom": 2.4, "first_layer_to_nearest_ceramic_atom": {"Al–Sn": {"least_angstrom": 7.49, "mean_angstrom": 7.53, "film_atoms": 6, "film_atoms_near_the_least": 6, "near_means_within_angstrom": 0.35}, "Al–Zr": {"least_angstrom": 2.91, "mean_angstrom": 2.94, "film_atoms": 6, "film_atoms_near_the_least": 6, "near_means_within_angstrom": 0.35}, "Al–C": {"least_angstrom": 3.72, "mean_angstrom": 3.85, "film_atoms": 6, "film_atoms_near_the_least": 6, "near_means_within_angstrom": 0.35}, "Ni–Sn": {"least_angstrom": 7.45, "mean_angstrom": 7.51, "film_atoms": 6, "film_atoms_near_the_least": 6, "near_means_within_angstrom": 0.35}, "Ni–Zr": {"least_angstrom": 2.62, "mean_angstrom": 2.71, "film_atoms": 6, "film_atoms_near_the_least": 6, "near_means_within_angstrom": 0.35}, "Ni–C": {"least_angstrom": 3.78, "mean_angstrom": 4.01, "film_atoms": 6, "film_atoms_near_the_least": 5, "near_means_within_angstrom": 0.35}}, "in_the_top_angstrom_of_a_cell_of_the_bare_face": "1 Zr", "area_angstrom2": 68.7, "film_principal_strains": [0.0201, -0.0283], "angle_as_laid_between_film_shortest_in_plane_bond_and_face_shortest_repeat_degrees": 23.4, "k_mesh": [5, 2, 1], "crystals": ["Zr₂SnC is indexed in P63/mmc, with a = 3.366 Å, c = 14.620 Å, as DFT relaxed it. It started from the Materials Project's entry mp-4613, which PET-MAD relaxed first.", "NiAl is indexed in Pm-3m, with a = 2.857 Å, as DFT relaxed it. It started from the Crystallography Open Database's entry 9008802, which PET-MAD relaxed first."], "structure_relaxed_by_PET_MAD": {"cell_angstrom": [[-5.048, 2.915, 0.0], [-3.366, -11.658, 0.0], [0.0, 0.0, 31.943]], "elements": ["Sn", "Sn", "Sn", "Sn", "Sn", "Sn", "Sn", "Zr", "Zr", "Zr", "Zr", "Zr", "Zr", "Zr", "C", "C", "C", "C", "C", "C", "C", "Zr", "Zr", "Zr", "Zr", "Zr", "Zr", "Zr", "Sn", "Sn", "Sn", "Sn", "Sn", "Sn", "Sn", "Zr", "Zr", "Zr", "Zr", "Zr", "Zr", "Zr", "C", "C", "C", "C", "C", "C", "C", "Zr", "Zr", "Zr", "Zr", "Zr", "Zr", "Zr", "Al", "Al", "Al", "Al", "Al", "Al", "Ni", "Ni", "Ni", "Ni", "Ni", "Ni", "Al", "Al", "Al", "Al", "Al", "Al", "Ni", "Ni", "Ni", "Ni", "Ni", "Ni", "Al", "Al", "Al", "Al", "Al", "Al", "Ni", "Ni", "Ni", "Ni", "Ni", "Ni", "Al", "Al", "Al", "Al", "Al", "Al", "Ni", "Ni", "Ni", "Ni", "Ni", "Ni"], "positions_angstrom": [[-3.366, -9.714, 5.5], [-6.731, -3.885, 5.5], [-5.049, -6.799, 5.5], [-5.049, -0.97, 5.5], [-3.366, -3.885, 5.5], [-6.731, -9.714, 5.5], [-1.683, -0.97, 5.5], [-6.731, -7.773, 8.073], [-5.048, -4.858, 8.073], [-3.365, -7.773, 8.073], [-3.365, -1.944, 8.073], [-1.683, -4.858, 8.073], [-1.683, 0.971, 8.073], [-5.048, 0.971, 8.073], [-5.048, -8.744, 9.316], [-3.366, -5.829, 9.316], [-6.731, -5.829, 9.316], [-1.683, -2.914, 9.316], [-5.048, -2.914, 9.316], [-0.0, 0.0, 9.316], [-3.366, 0.0, 9.316], [-3.366, -9.715, 10.563], [-6.731, -3.886, 10.563], [-5.048, -6.801, 10.563], [-5.048, -0.972, 10.563], [-3.366, -3.886, 10.563], [-3.366, 1.943, 10.563], [-1.683, -0.972, 10.563], [-6.716, -7.778, 12.986], [-5.035, -4.862, 12.991], [-3.35, -7.778, 12.988], [-3.357, -1.956, 12.992], [-1.672, -4.866, 12.992], [-1.671, 0.958, 12.986], [-5.038, 0.959, 12.988], [-3.361, -9.711, 15.416], [-6.726, -3.877, 15.436], [-5.033, -6.795, 15.424], [-5.047, -0.969, 15.437], [-3.346, -3.891, 15.441], [-3.361, 1.948, 15.415], [-1.675, -0.977, 15.425], [-5.036, -8.737, 16.644], [-3.344, -5.833, 16.667], [-6.731, -5.832, 16.645], [-1.665, -2.923, 16.666], [-5.045, -2.911, 16.654], [0.005, -0.006, 16.644], [-3.36, 0.011, 16.645], [-6.722, -7.766, 17.898], [-5.04, -4.854, 17.886], [-3.357, -7.779, 17.948], [-3.361, -1.94, 17.885], [-1.662, -4.862, 18.004], [-1.678, 0.97, 17.896], [-5.034, 0.976, 17.95], [-6.499, -4.338, 20.339], [-8.411, -7.776, 20.36], [-10.323, -11.22, 20.352], [-8.913, -2.947, 20.354], [-5.893, -9.24, 20.359], [-7.913, -12.614, 20.338], [-4.195, -3.411, 20.287], [-6.12, -6.746, 20.346], [-8.098, -10.145, 20.502], [-6.731, -1.952, 20.623], [-8.732, -5.413, 20.497], [-10.686, -8.821, 20.342], [-5.428, -2.703, 22.427], [-7.412, -6.09, 22.409], [-9.409, -9.476, 22.413], [-8.026, -1.203, 22.431], [-9.967, -4.614, 22.413], [-6.852, -10.951, 22.41], [-5.188, -5.111, 22.39], [-7.146, -8.509, 22.421], [-9.106, -11.912, 22.438], [-7.706, -3.658, 22.439], [-9.673, -7.057, 22.42], [-11.636, -10.452, 22.389], [-6.446, -4.382, 24.423], [-8.409, -7.783, 24.423], [-10.372, -11.183, 24.423], [-8.97, -2.925, 24.423], [-5.885, -9.24, 24.423], [-7.848, -12.64, 24.423], [-4.202, -3.411, 24.423], [-6.165, -6.811, 24.423], [-8.128, -10.212, 24.423], [-6.726, -1.953, 24.423], [-8.689, -5.354, 24.423], [-10.652, -8.754, 24.423], [-5.464, -2.682, 26.443], [-7.427, -6.082, 26.443], [-9.39, -9.483, 26.443], [-7.988, -1.225, 26.443], [-9.951, -4.625, 26.443], [-6.866, -10.94, 26.443], [-5.183, -5.111, 26.443], [-7.147, -8.511, 26.443], [-9.11, -11.912, 26.443], [-7.708, -3.654, 26.443], [-9.671, -7.054, 26.443], [-11.634, -10.454, 26.443]]}, "structure_relaxed_by_DFT": {"cell_angstrom": [[-5.048, 2.915, 0.0], [-3.366, -11.658, 0.0], [0.0, 0.0, 31.943]], "elements": ["Sn", "Sn", "Sn", "Sn", "Sn", "Sn", "Sn", "Zr", "Zr", "Zr", "Zr", "Zr", "Zr", "Zr", "C", "C", "C", "C", "C", "C", "C", "Zr", "Zr", "Zr", "Zr", "Zr", "Zr", "Zr", "Sn", "Sn", "Sn", "Sn", "Sn", "Sn", "Sn", "Zr", "Zr", "Zr", "Zr", "Zr", "Zr", "Zr", "C", "C", "C", "C", "C", "C", "C", "Zr", "Zr", "Zr", "Zr", "Zr", "Zr", "Zr", "Al", "Al", "Al", "Al", "Al", "Al", "Ni", "Ni", "Ni", "Ni", "Ni", "Ni", "Al", "Al", "Al", "Al", "Al", "Al", "Ni", "Ni", "Ni", "Ni", "Ni", "Ni", "Al", "Al", "Al", "Al", "Al", "Al", "Ni", "Ni", "Ni", "Ni", "Ni", "Ni", "Al", "Al", "Al", "Al", "Al", "Al", "Ni", "Ni", "Ni", "Ni", "Ni", "Ni"], "positions_angstrom": [[-3.366, -9.714, 5.5], [-6.731, -3.885, 5.5], [-5.049, -6.799, 5.5], [-5.049, -0.97, 5.5], [-3.366, -3.885, 5.5], [-6.731, -9.714, 5.5], [-1.683, -0.97, 5.5], [-6.731, -7.773, 8.073], [-5.048, -4.858, 8.073], [-3.365, -7.773, 8.073], [-3.365, -1.944, 8.073], [-1.683, -4.858, 8.073], [-1.683, 0.971, 8.073], [-5.048, 0.971, 8.073], [-5.048, -8.744, 9.316], [-3.366, -5.829, 9.316], [-6.731, -5.829, 9.316], [-1.683, -2.914, 9.316], [-5.048, -2.914, 9.316], [-0.0, 0.0, 9.316], [-3.366, 0.0, 9.316], [-3.366, -9.715, 10.563], [-6.731, -3.886, 10.563], [-5.048, -6.801, 10.563], [-5.048, -0.972, 10.563], [-3.366, -3.886, 10.563], [-3.366, 1.943, 10.563], [-1.683, -0.972, 10.563], [-6.738, -7.767, 12.974], [-5.055, -4.849, 12.978], [-3.364, -7.762, 12.975], [-3.373, -1.931, 12.978], [-1.68, -4.852, 12.975], [-1.687, 0.986, 12.974], [-5.05, 0.976, 12.974], [-3.364, -9.714, 15.396], [-6.732, -3.88, 15.408], [-5.035, -6.808, 15.396], [-5.053, -0.973, 15.408], [-3.341, -3.9, 15.405], [-3.366, 1.941, 15.398], [-1.669, -0.98, 15.396], [-5.037, -8.743, 16.635], [-3.355, -5.832, 16.65], [-6.724, -5.839, 16.624], [-1.674, -2.921, 16.65], [-5.038, -2.92, 16.627], [0.005, -0.009, 16.636], [-3.353, -0.001, 16.624], [-6.72, -7.77, 17.881], [-5.042, -4.856, 17.854], [-3.348, -7.779, 17.922], [-3.361, -1.946, 17.853], [-1.661, -4.869, 17.972], [-1.677, 0.963, 17.88], [-5.034, 0.962, 17.924], [-6.506, -4.326, 20.308], [-8.412, -7.771, 20.353], [-10.323, -11.219, 20.337], [-8.915, -2.949, 20.338], [-5.9, -9.244, 20.352], [-7.928, -12.615, 20.307], [-4.186, -3.418, 20.278], [-6.112, -6.73, 20.323], [-8.102, -10.133, 20.469], [-6.751, -1.942, 20.598], [-8.746, -5.418, 20.464], [-10.697, -8.84, 20.321], [-5.439, -2.696, 22.388], [-7.418, -6.084, 22.369], [-9.412, -9.473, 22.378], [-8.028, -1.202, 22.404], [-9.97, -4.612, 22.378], [-6.861, -10.948, 22.371], [-5.193, -5.103, 22.355], [-7.148, -8.498, 22.396], [-9.107, -11.901, 22.41], [-7.716, -3.663, 22.409], [-9.683, -7.06, 22.394], [-11.645, -10.451, 22.354], [-6.451, -4.379, 24.389], [-8.414, -7.78, 24.389], [-10.378, -11.18, 24.389], [-8.975, -2.922, 24.389], [-5.89, -9.237, 24.389], [-7.854, -12.637, 24.389], [-4.208, -3.408, 24.389], [-6.171, -6.808, 24.389], [-8.134, -10.208, 24.389], [-6.732, -1.95, 24.389], [-8.695, -5.351, 24.389], [-10.658, -8.751, 24.389], [-5.47, -2.679, 26.41], [-7.433, -6.079, 26.41], [-9.396, -9.48, 26.41], [-7.994, -1.222, 26.41], [-9.957, -4.622, 26.41], [-6.872, -10.937, 26.41], [-5.189, -5.108, 26.41], [-7.152, -8.508, 26.41], [-9.116, -11.909, 26.41], [-7.713, -3.651, 26.41], [-9.676, -7.051, 26.41], [-11.64, -10.451, 26.41]]}, "run_times": ["search of a film's placings with PET-MAD (104 atoms): 57 s on 16 vCPUs (AMD EPYC).", "r²SCAN+rVV10 relaxation of a slab, 5 runs (48 to 104 atoms): 28 to 188 s each on 16 vCPUs (AMD EPYC)."]}